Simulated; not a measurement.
{"formula": "CeRuSiH", "space_group": "P4/nmm", "property": "magnetic ground state among collinear orders", "method": {"name": "r²SCAN", "program": "dft", "known_error": "On compounds of Ce, Yb and the actinides in our tests, it told rightly whether a magnet has a net moment or is an antiferromagnet in 29 of 41, and gave moments to 30 of 43 that have no magnetic order."}, "notes": ["The moments are spins alone, and a site's is that within a sphere whose radius is about 0.4 of its atom's shortest bond.", "r²SCAN leaves the 4f electron of trivalent Ce at the Fermi level, which can make an insulator a metal. A partly filled 4f shell has several states in r²SCAN, and a calculation can end in one that is up to 0.1 eV per atom above the lowest.", "r²SCAN can give a metal moments that are too large, or that the real one lacks, and can choose the wrong order.", "The moment on Ce is the spin alone, without the orbital moment, which opposes the spin and is usually larger."], "caution": "Some of these results are doubtful; see the notes after them.", "values": {"magnetic_order": "antiferromagnetic", "kind_of_order_is_decided_in_this_method": true, "net_moment_μB_per_formula_unit": 0.0, "site_moments_μB": {"Ce": [0.84, -0.84]}, "list_of_orders": [{"order": "the ground state's order (spins opposed in half of the Ce–Ce pairs at 3.87 Å, half at 4.17 Å and none at 7.35 Å)", "energy_meV_per_magnetic_atom": -19.0}, {"order": "spins opposed in half of the Ce–Ce pairs at 3.87 Å, half at 4.17 Å and half at 7.35 Å", "energy_meV_per_magnetic_atom": -17.1}, {"order": "parallel spins", "energy_meV_per_magnetic_atom": 0}, {"order": "spins opposed in all of the Ce–Ce pairs at 3.87 Å, none at 4.17 Å and all at 7.35 Å", "energy_meV_per_magnetic_atom": 2.4}]}, "structure": {"origin_choice": 2, "cell": {"a": 4.181, "c": 7.414}, "sites": [["Ce", "2c", 0.25, 0.25, 0.3302], ["Ru", "2a", 0.75, 0.25, 0], ["Si", "2c", 0.25, 0.25, 0.8498], ["H", "2b", 0.75, 0.25, 0.5]], "relaxed_in": "r²SCAN", "starting_structure": "a calculated one from the Materials Project"}, "measured": ["The measured magnetic order of its Ce atoms is antiferromagnetic, by magnetisation and specific heat, at low temperature (Chevalier et al., Physical Review B, 2008).", "A real order can be non-collinear, or repeat over a longer distance than any of the few arrangements that are calculated."], "ground_state": {"method": "r²SCAN", "program": "dft", "energy_above_hull_meV_per_atom": 15}, "notes_on_the_results": {"notes": ["By their coarse meshes of k-points, the list's energies can be several meV off.", "Spins are opposed in half of the Ce–Ce pairs at 3.88 Å and in half at 4.18 Å. The spins form alternating (102) layers, 2.8 Å apart.", "This is the lowest state found from ten collinear starts. The list's distances and energies, per Ce, are from rougher runs with fewer k-points, on the structure relaxed from parallel spins. With the two compared states relaxed and with the full k-points, this state lies 22 meV per Ce below parallel spins. The list leaves out further states, from +13.4 up."]}}